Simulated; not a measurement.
{"series": "SiH4* → SiH3* + H* on Mo(110)", "what_changes": "the layer that covers the face", "about": "These values are gathered from the members' own records, and the series may have further members that aren't given here. A pair of members is compared in the methods that have both. The methods disagree on it if two put it in opposite orders, each by more than any stated margin, and it's otherwise too close to tell if one is within that margin. Signs are counted likewise. A percentage is null where the mean size is within the margin. Agreement between methods doesn't show that they're right.", "quantities": [{"quantity": "the top above the free molecule, in eV", "methods_and_checks": ["Plane-wave PAW DFT. rev-vdW-DF2 made the structures and vibrations, from starts that learned potentials proposed, and r²SCAN+rVV10, optB88-vdW and RPBE are single points on those structures. optB88-vdW is close kin to rev-vdW-DF2, so their agreement shows little. RPBE has no dispersion, so it binds large fragments too weakly, to the slab and to each other. A star marks what is adsorbed. Energies are electronic, with no zero-point energy unless they say so. PET-MAD ran with D3 dispersion. A covered cell keeps its whole layer, and no barrier to getting through that is counted. Against 15 barriers of small molecules on Ru, Rh, Ir and NiAl, derived from measurements (three are those of functionals that match molecular beams, one of them RPBE), the mean absolute error was 0.41 eV (46% of the mean size) in rev-vdW-DF2, 0.50 (55%) in r²SCAN+rVV10, 0.35 (39%) in optB88-vdW and 0.16 (18%) in RPBE. On average rev-vdW-DF2 put the 7 from the gas 0.56 eV (77%) too low, the 5 splittings on the surface 0.29 eV (31%) too low and the 3 recombinations 0.28 eV (22%) too high. In rev-vdW-DF2, 29 differences between them of over 0.2 eV (0.87 on average) were 58% off, and 86% had the right sign. So rev-vdW-DF2 missed our pass mark (0.2 eV and 25%, with differences under 50% off and 85% right in sign). RPBE met it. Trends between faces are barely tested. No measured case had a halogen, a precursor or a large ligand, or was on Mo or a silicide. That check is of clean faces. Among spectators only two values were checked, water's binding among O on Ru and CO's barrier to burning among O on Rh (with 0.44 of a layer, against the measured 0.5), and the mean absolute error was 0.18 eV (20% of the mean size) in rev-vdW-DF2, 0.33 (37%) in r²SCAN+rVV10, 0.18 (21%) in optB88-vdW and 0.27 (30%) in RPBE. These are too few for a pass."], "members": [{"member": "none", "note": "In DFT a rough band between a minimum of the reactants and one of the products showed no saddle above both, so the top is the highest minimum on it.", "rev-vdW-DF2": -2.45, "r²SCAN+rVV10": -2.78, "optB88-vdW": -2.26, "RPBE": -1.83}, {"member": "(CH3)3CN*, 3 in the cell, or 1.7 a nm²", "note": "In DFT a rough band between a minimum of the reactants and one of the products showed no saddle above both, so the top is the highest minimum on it. Its own record lists doubts.", "rev-vdW-DF2": -2.58, "r²SCAN+rVV10": -2.92, "optB88-vdW": -2.4, "RPBE": -1.9}, {"member": "acac*, 3 in the cell, or 1.7 a nm² (acac is acetylacetonate, C5H7O2)", "note": "On the lowest proposed path DFT found no saddle, and its start relaxed straight to the products. Its own record lists doubts.", "rev-vdW-DF2": -2.32, "r²SCAN+rVV10": -2.57, "optB88-vdW": -2.13, "RPBE": -1.55}, {"member": "(Cp)*, 4 in the cell, or 2.3 a nm² (Cp is cyclopentadienyl, C5H5)", "note": "Its own record lists doubts.", "rev-vdW-DF2": -2.49, "r²SCAN+rVV10": -2.83, "optB88-vdW": -2.31, "RPBE": -1.5}, {"member": "acac*, 4 in the cell, or 2.3 a nm² (acac is acetylacetonate, C5H7O2)", "note": "On the lowest proposed path DFT found no saddle, and its start relaxed straight to the products. Its own record lists doubts. ", "rev-vdW-DF2": -2.21, "r²SCAN+rVV10": -2.58, "optB88-vdW": -1.92, "RPBE": -1.23}, {"member": "N(CH3)2*, 3 in the cell, or 2.7 a nm²", "note": "Its own record lists doubts.", "rev-vdW-DF2": -2.52, "r²SCAN+rVV10": -2.86, "optB88-vdW": -2.34, "RPBE": -1.8}, {"member": "(CH3)3CN*, 5 in the cell, or 2.9 a nm²", "note": "Its own record lists doubts.", "rev-vdW-DF2": -2.12, "r²SCAN+rVV10": -2.49, "optB88-vdW": -1.91, "RPBE": -0.93}, {"member": "Br*, 4 in the cell, or 3.6 a nm²", "note": "Its own record lists doubts.", "rev-vdW-DF2": -2.14, "r²SCAN+rVV10": -2.47, "optB88-vdW": -1.94, "RPBE": -1.38}, {"member": "N(CH3)2*, 5 in the cell, or 4.5 a nm²", "note": "Its own record lists doubts. ", "rev-vdW-DF2": -0.86, "r²SCAN+rVV10": -1.14, "optB88-vdW": -0.71, "RPBE": 0.03}, {"member": "Cl*, 6 in the cell, or 5.3 a nm²", "note": "Its own record lists doubts. ", "rev-vdW-DF2": -1.61, "r²SCAN+rVV10": -1.95, "optB88-vdW": -1.38, "RPBE": -0.79}, {"member": "Br*, 7 in the cell, or 6.2 a nm²", "note": "Its own record lists doubts.", "rev-vdW-DF2": -1.21, "r²SCAN+rVV10": -1.45, "optB88-vdW": -0.99, "RPBE": -0.28}, {"member": "I*, 7 in the cell, or 6.2 a nm²", "note": "The saddle's mode hardly changes the reacting Si–H distance, so it's mainly another motion, such as a turn, a slide or an approach to the slab. Its own record lists doubts.", "rev-vdW-DF2": -0.12, "r²SCAN+rVV10": -0.15, "optB88-vdW": -0.13, "RPBE": 0.76}, {"member": "F*, 8 in the cell, or 7.1 a nm²", "note": "Its own record lists doubts. ", "rev-vdW-DF2": -1.78, "r²SCAN+rVV10": -2.49, "optB88-vdW": -1.53, "RPBE": -0.76}, {"member": "O*, 9 in the cell, or 8.0 a nm²", "note": "Its own record lists doubts. ", "rev-vdW-DF2": -1.95, "r²SCAN+rVV10": -2.27, "optB88-vdW": -1.68, "RPBE": -1.2}, {"member": "Cl*, 10 in the cell, or 8.9 a nm²", "note": "On the lowest proposed path DFT found no saddle, and its start relaxed straight to the products. Its own record lists doubts. ", "rev-vdW-DF2": 0.21, "r²SCAN+rVV10": 0.03, "optB88-vdW": 0.44, "RPBE": 1.4}, {"member": "F*, 12 in the cell, or 10.7 a nm²", "note": "Its own record lists doubts. ", "rev-vdW-DF2": -1.37, "r²SCAN+rVV10": -1.67, "optB88-vdW": -1.22}, {"member": "O*, 12 in the cell, or 10.7 a nm²", "note": "Its own record lists doubts. ", "rev-vdW-DF2": -0.22, "r²SCAN+rVV10": -0.28, "optB88-vdW": -0.17, "RPBE": 0.59}, {"member": "Si*, 12 in the cell, or 10.7 a nm²", "note": "Its own record lists doubts.", "rev-vdW-DF2": 0.04, "r²SCAN+rVV10": -0.04, "optB88-vdW": 0.06, "RPBE": 0.44}]}]}